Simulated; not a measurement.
{"title": "Dissociative adsorption, on bare Cu(111): MoO₂Cl₂ dissociates at its bond to Cl", "sort": "dissociative adsorption", "process": "Steps of this sort occur in chemical vapour and atomic layer deposition. These molecules and this surface are one of many combinations that were calculated for comparison, and need not be a working process.", "equation": "MoO₂Cl₂ → MoO₂Cl* + Cl*", "notation": "A star marks what is bound to the surface.", "surface": "bare Cu(111)", "molecules": ["MoO₂Cl₂, dichlorodioxomolybdenum"], "series": [{"series": "on several surfaces: MoO₂Cl₂ dissociates at its bond to Cl", "what_changes": "the surface", "here": "bare Cu(111)"}, {"series": "on bare Cu(111): a precursor of Mo dissociates at its bond to Cl", "what_changes": "the rest of the precursor", "here": "MoO₂Cl₂"}, {"series": "on bare Cu(111): MoO₂Cl₂ dissociates at its bond to L", "what_changes": "which ligand L reacts", "here": "Cl"}, {"series": "on bare Cu(111): MoO₂Cl₂ loses one Cl after another, the first as it arrives from the gas", "what_changes": "the number of ligands already lost", "here": 0}], "method": {"slab": "The slab was cut from the bulk crystal, with 4 atomic layers. The lowest 2 are held at the bulk's places. The cell has r²SCAN+rVV10's own lattice constants. For this record DFT relaxed all but the 32 held atoms of the slab's 64 (Cu₆₄), in a periodic cell of 10.07 by 10.07 Å at 120° (0.88 nm²) that is 25 Å high.", "dft": "Plane-wave PAW DFT in our DFT code, with a cutoff of 540 eV (around which the plane waves fade out), a 4×4 mesh of k-points shifted from Γ by 0.5 and 0.5 of a step, Gaussian smearing of 0.2 eV and a dipole correction. Each gas is one molecule in a box, at the same cutoff. Structures were converged on r²SCAN+rVV10's own forces, to 0.03 eV/Å unless a doubt says otherwise, by our optimiser, in which a learned potential only chooses the next point. Each energy is then a single point with a search for lower electronic states, magnetic ones included. The values in rev-vdW-DF2 and RPBE are such single points on r²SCAN+rVV10's structures, and not those methods' own minima or saddles. RPBE has no dispersion term, so can put a state that dispersion binds, as it does a large adsorbed molecule, far too high.", "search": "Paths were searched with the potential PET-MAD (PET-MAD-S 1.6, learned from r²SCAN without spin), with D3(BJ) added. From 6 choices of reacting atoms it relaxed 224 poses with the bonds half made, tried to climb from 44 of them to saddles, and drove the bonds from 20 other starts, and found 18 paths, repeats included. The choices were of these sorts: over one Cu atom; with the molecule's Mo brought to a Cu atom bonded to nine Cu, and its Cl to a Cu atom bonded to nine Cu; with only the ligand brought to a Cu atom bonded to nine Cu. A second learned potential made 180 further searches for saddles and relaxed 200 poses of the adsorbed gas. The path that is given began as the second potential's proposal. 7 of the lowest paths were then tried in DFT. The record gives one that runs downhill from the gas if there is one, and otherwise the lowest, preferring those without side reactions. Each saddle has a negative curvature in DFT, and was followed down on both sides. A lower path, or another reaction altogether, may exist. Any barrier between the gas and the path's start wasn't searched for in DFT.", "zero_point_terms": "They are harmonic, from the vibrations of 6 atoms at and around the reacting bonds, with all the others held. Each is for r²SCAN+rVV10's own states, and needn't suit a method whose value is between others.", "warnings": "The optimiser's points go through the program's interface for dynamics, which can warn of a trajectory's energy whenever the search jumps to an unrelated structure. A real change of electronic state at a given structure shows against its single point, and is then listed as a doubt."}, "known_errors": ["This sort of step missed our check against measurements. Against 10 barriers from the gas to the dissociation of H₂, CH₄ and NH₃ on elemental metals, derived from experiments, r²SCAN+rVV10 was off by 0.34 eV on average (55% of their mean size), and too low in 9. Of 24 differences over 0.3 eV between those cases, r²SCAN+rVV10 had the right sign in 24, and was off by 0.26 eV (35%) on average. Most of the references are for a rigid face, where ours relaxes. That of H₂ on Ru is on the way in from the gas, where ours is a later saddle. No precursor was checked.", "In 97 random steps of this kind, searched with one potential, a second search with twice the tries found a path more than 0.1 eV lower, or one with no barrier, in 16, where barriers averaged 0.9 eV. Three slower ones hadn't ended, and neither search can find a mechanism that wasn't among its routes.", "On our structures, mostly of non-metals, VASP's single points repeated 133 of r²SCAN+rVV10's barriers to 0.008 eV on average (1% of their mean size), and 159 reaction energies to 0.012 eV (1%). A finer k-mesh moved such values by under 0.01 eV on average (under 1%), and by 0.17 eV at most.", "Energies are electronic ones, extrapolated to no smearing, with no zero-point, thermal or entropy terms and no spin–orbit coupling. They hold for this slab and coverage, and the slab's size wasn't varied for this case."], "doubts": ["Some of these results are doubtful; see the notes after them."], "reacting_bonds": {"site_and_mechanism": "over one Cu atom", "bonds_to_break": ["Mo65–Cl69"], "pairs_that_the_search_drew_together": ["Mo65–Cu60", "Cl69–Cu60"]}, "outcome": "One saddle was found on the path.", "values": [{"quantity": "barrier, for a later part of the step", "definition": "The energy of the saddle less that of the path's start.", "eV": null, "withheld_because": ["What the step parts has already parted in the path's start, and lies closer again at the saddle. So the path doesn't climb from the step's reactant, and that saddle may be a later rearrangement's."]}, {"quantity": "saddle's energy from the gas, for a later part of the step", "definition": "The energy of the saddle less that of the reactants apart. It's negative where the saddle lies below the gas's level.", "eV": null, "withheld_because": ["What the step parts has already parted in the path's start, and lies closer again at the saddle. So the path doesn't climb from the step's reactant, and that saddle may be a later rearrangement's."]}, {"quantity": "reverse barrier, for a part of the step", "definition": "The energy of the saddle less that of the path's end.", "eV": null, "withheld_because": ["What the step parts has already parted in the path's start, and lies closer again at the saddle. So the path doesn't climb from the step's reactant, and that saddle may be a later rearrangement's."]}, {"quantity": "largest rise", "definition": "Each method's own largest rise from one state to a later one, between the reactants and the products, among the states that it calculated. In r²SCAN+rVV10 it's from the path's start to the saddle.", "eV": null, "withheld_because": ["What the step parts has already parted in the path's start, and lies closer again at the saddle. So the path doesn't climb from the step's reactant, and that saddle may be a later rearrangement's."]}, {"quantity": "adsorption energy", "definition": "The energy of the adsorbed complex less that of the reactants apart. It's negative where the gas binds, before it reacts. Only places near the reacting sites were searched.", "eV": {"r²SCAN+rVV10": -1.45, "rev-vdW-DF2": -0.87, "RPBE": 0.49}, "agreement": "The slab's 2 methods with dispersion agree on the sign, and span 0.58 eV, or 40% of r²SCAN+rVV10's value. RPBE, without dispersion, has the opposite sign to r²SCAN+rVV10.", "zero_point_term_to_add_eV": {"r²SCAN+rVV10": -0.01}}, {"quantity": "reaction energy", "definition": "The energy of the path's end less that of the reactants apart. It's negative where the step releases energy. The product is the minimum in which this path ends, and may not be the lowest.", "eV": {"r²SCAN+rVV10": -1.84, "rev-vdW-DF2": -1.16, "RPBE": 0.26}, "agreement": "The slab's 2 methods with dispersion agree on the sign, and span 0.68 eV, or 37% of r²SCAN+rVV10's value. RPBE, without dispersion, has the opposite sign to r²SCAN+rVV10.", "zero_point_term_to_add_eV": {"r²SCAN+rVV10": -0.01}}, {"quantity": "reaction energy to the lowest product found", "definition": "The same equation's energy, to the lowest product of a separate search over sites and conformers, which a learned potential proposed and DFT relaxed. No path to that product was calculated. This case's series take this value. Its route or site, before it relaxed: over one Cu atom. In it Mo65 is bonded to O67, O66, Cl69, Cu57, Cu56 and Cu53; Cl68 is bonded to Cu59, Cu64 and Cu60.", "eV": {"r²SCAN+rVV10": -1.91, "rev-vdW-DF2": -1.23, "RPBE": 0.18}, "agreement": "The slab's 2 methods with dispersion agree on the sign, and span 0.68 eV, or 36% of r²SCAN+rVV10's value. RPBE, without dispersion, has the opposite sign to r²SCAN+rVV10."}], "notes": ["In the potential, 13 of the 18 paths that were found reached the product with no saddle.", "No rate is given, since the barrier or the vibrations that were calculated don't support one."], "states": {"about": "All of these are r²SCAN+rVV10's, unless a key names another method. An atom's number is its place in the cell, and a bonded neighbour is any atom within about 1.3 times the sum of the covalent radii, which at a saddle can be a mere contact. Energies count from the surface before the step, with any arriving gas far away. An imaginary wavenumber is from DFT's curvature along a direction that the optimiser's model gave, so its size is a lower limit. Where a molecule has no bound empty level, its LUMO is a state of its box. A d band's centre is taken from 10 eV below the Fermi level to 5 eV above. The dipole is the whole cell's, and is positive where its positive end is on top.", "in_order": [{"state": "the surface before the step", "is": "a minimum", "bonded_neighbours_Å": {"Cu60": "9 Cu at 2.50 to 2.52"}, "bader_charges_e": {"Cu60": -0.03}, "work_function_eV": 4.93, "d_band_centres_from_the_fermi_level_eV": {"Cu60": -2.64}, "dipole_e_Å": 0.0}, {"state": "the arriving gas", "is": "a molecule of MoO₂Cl₂", "lengths_Å": {"Mo65–Cl69": 2.25}, "bonded_neighbours_Å": {"Mo65": "O66 1.68, O67 1.68, Cl69 2.25, Cl68 2.25", "Cl69": "Mo65 2.25"}, "bader_charges_e": {"Mo65": 2.46, "Cl69": -0.48}, "homo_lumo_gap_eV": {"r²SCAN+rVV10": 4.18}}, {"state": "the adsorbed complex", "is": "a minimum off the path, the lowest that was found with the gas whole, which may lie at another site", "energy_eV": -1.45, "lengths_Å": {"Mo65–Cl69": 2.29, "Mo65–Cu60": 2.63, "O66–Cu61": 2.05}, "bonded_neighbours_Å": {"Cu60": "9 Cu at 2.45 to 2.56, Cl68 2.60, Mo65 2.63", "Cu61": "O66 2.05, 9 Cu at 2.50 to 2.61, Mo65 2.83", "Mo65": "O66 1.73, O67 1.73, Cl69 2.29, Cl68 2.60, Cu60 2.63, Cu64 2.83, Cu61 2.83", "O66": "Mo65 1.73, Cu61 2.05", "Cl69": "Mo65 2.29"}, "bader_charges_e": {"Cu60": -0.07, "Cu61": 0.17, "Mo65": 2.08, "O66": -0.89, "Cl69": -0.5, "sum over the atoms from the gas": -0.77}, "work_function_eV": 5.47, "dipole_e_Å": -0.25, "other_bonds_since_the_reactants": "Cu55–Cl68, Cu56–Cl68, Cu60–Cl68, Cu61–Mo65, Cu61–O66, Cu64–Mo65 and Cu64–O67 formed"}, {"state": "the path's start", "is": "a minimum", "energy_eV": -1.82, "lengths_Å": {"Mo65–Cl69": 3.77, "Mo65–Cu60": 2.48, "Cl69–Cu60": 3.62}, "bonded_neighbours_Å": {"Cu60": "9 Cu at 2.46 to 2.60, Mo65 2.48", "Mo65": "O67 1.73, O66 1.73, Cl68 2.26, Cu60 2.48, Cu55 2.69, Cu59 2.74", "Cl69": "Cu49 2.32, Cu64 2.38, Cu61 2.40"}, "bader_charges_e": {"Cu60": -0.18, "Mo65": 1.95, "Cl69": -0.55, "sum over the atoms from the gas": -0.9}, "work_function_eV": 5.27, "dipole_e_Å": -0.15, "other_bonds_since_the_reactants": "Cu49–Cl69, Cu55–Mo65, Cu55–O66, Cu59–Mo65, Cu59–O67, Cu61–Cl69 and Cu64–Cl69 formed"}, {"state": "the saddle", "is": "a saddle", "energy_eV": -1.44, "lengths_Å": {"Mo65–Cl69": 3.16, "Mo65–Cu60": 2.76, "Cl69–Cu60": 2.55}, "imaginary_wavenumber_per_cm": 89, "bonded_neighbours_Å": {"Cu60": "9 Cu at 2.46 to 2.64, Cl69 2.55, Mo65 2.76", "Mo65": "O66 1.70, O67 1.74, Cl68 2.26, Cu55 2.59, Cu59 2.76, Cu60 2.76", "Cl69": "Cu61 2.32, Cu64 2.33, Cu60 2.55"}, "bader_charges_e": {"Cu60": 0.04, "Mo65": 1.98, "Cl69": -0.55, "sum over the atoms from the gas": -0.79}, "work_function_eV": 5.32, "dipole_e_Å": -0.17, "other_bonds_since_the_reactants": "Cu55–Mo65, Cu59–Mo65, Cu59–O67, Cu61–Cl69 and Cu64–Cl69 formed"}, {"state": "the path's end", "is": "a minimum", "energy_eV": -1.84, "lengths_Å": {"Mo65–Cl69": 4.02, "Mo65–Cu60": 3.49, "Cl69–Cu60": 2.4}, "bonded_neighbours_Å": {"Cu60": "Cl69 2.40, 9 Cu at 2.49 to 2.60", "Mo65": "O67 1.73, O66 1.73, Cl68 2.26, Cu55 2.47, Cu54 2.70, Cu59 2.71", "Cl69": "Cu61 2.30, Cu64 2.38, Cu60 2.40"}, "bader_charges_e": {"Cu60": 0.14, "Mo65": 1.94, "Cl69": -0.53, "sum over the atoms from the gas": -0.89}, "work_function_eV": 5.26, "dipole_e_Å": -0.14, "other_bonds_since_the_reactants": "Cu54–Mo65, Cu54–O66, Cu55–Mo65, Cu59–Mo65, Cu59–O67, Cu61–Cl69 and Cu64–Cl69 formed"}]}, "structures": {"about": "Positions in Å of the reacting groups and the atoms that hold them, with the vacuum along +z. The slab is periodic in its plane, so two bonded atoms may be printed a cell apart. The minima and saddles are r²SCAN+rVV10's.", "the path's start": "Cu49 10.12 5.85 12.17; Cu54 6.31 -0.73 12.10; Cu55 4.96 1.42 12.21; Cu59 7.59 1.44 12.25; Cu60 6.23 3.66 12.09; Cu61 7.50 5.83 12.20; Cu64 8.82 3.63 12.17; Mo65 6.18 2.56 14.32; O66 4.85 1.45 14.26; O67 7.67 1.66 14.32; Cl68 5.93 4.15 15.90; Cl69 8.92 5.14 14.01", "the saddle": "Cu49 10.09 5.84 12.10; Cu54 6.28 -0.74 12.11; Cu55 4.99 1.48 12.09; Cu59 7.58 1.41 12.27; Cu60 6.22 3.60 12.23; Cu61 7.52 5.86 12.16; Cu64 8.86 3.64 12.17; Mo65 5.97 1.95 14.43; O66 4.93 0.61 14.50; O67 7.61 1.38 14.34; Cl68 5.34 3.37 16.08; Cl69 7.78 4.52 14.03", "the path's end": "Cu49 10.08 5.79 12.09; Cu54 6.26 -0.80 12.19; Cu55 4.99 1.49 12.10; Cu59 7.58 1.44 12.23; Cu60 6.25 3.65 12.21; Cu61 7.53 5.89 12.16; Cu64 8.84 3.64 12.19; Mo65 5.94 0.86 14.30; O66 5.91 -0.87 14.25; O67 7.59 1.39 14.28; Cl68 4.62 1.83 15.86; Cl69 7.59 4.51 14.01"}, "notes_on_the_results": {"doubts": ["At the path's start Mo65–Cl69 parted already. No saddle was located for that, and one may lie higher.", "One of the potential's lowest adsorbed complexes reacted as DFT relaxed it, by this step or another, so there may be a way with no barrier, or a deeper well before the saddle."]}, "run_times": ["search for the step's paths with the learned potential PET-MAD and D3(BJ) (69 atoms): 2,395 s on 16 vCPUs (AMD EPYC).", "first guesses at the step's saddles with the learned potential PET-MAD and D3(BJ) (69 atoms): 336 s on 16 vCPUs (AMD EPYC).", "searches for saddles and their ends with a learned potential, and not DFT, 3 runs (69 atoms): 31 to 146 s each on one shared H100.", "turning groups about their bonds, with no energies: 2 s on 4 vCPUs (AMD EPYC).", "relaxations with a learned potential, and not DFT, 2 runs (69 atoms): 33 to 34 s each on one shared H100.", "checks of the proposed structures with the learned potential PET-MAD and D3(BJ), 2 runs (69 atoms): 25 to 78 s each on 8 vCPUs (AMD EPYC).", "r²SCAN+rVV10 relaxation in our DFT code, with the learned potential PET-MAD choosing the steps, 8 runs (64 to 69 atoms): 107 to 1,398 s each on 16 vCPUs (AMD EPYC).", "r²SCAN+rVV10 single point in our DFT code, with a search for lower electronic states, 11 runs (64 to 69 atoms): 800 to 1,374 s each on 16 vCPUs (AMD EPYC).", "r²SCAN+rVV10 relaxation of a molecule in our DFT code, with the learned potential PET-MAD choosing the steps (5 atoms): 17 s on 8 vCPUs (AMD EPYC).", "r²SCAN+rVV10 single point of a molecule in our DFT code, with a search for lower electronic states (5 atoms): 25 s on 8 vCPUs (AMD EPYC).", "r²SCAN+rVV10 search for saddles and their ends in our DFT code, with the learned potential PET-MAD choosing the steps (69 atoms): 11,961 s on 16 vCPUs (AMD EPYC).", "search for the lowest product with the learned potential PET-MAD and D3(BJ) (69 atoms): 279 s on 16 vCPUs (AMD EPYC).", "rev-vdW-DF2 single point in our DFT code, with a search for lower electronic states, 2 runs (64 to 69 atoms): 378 to 404 s each on 16 vCPUs (AMD EPYC).", "RPBE single point in our DFT code, with a search for lower electronic states, 3 runs (64 to 69 atoms): 287 to 579 s each on 16 vCPUs (AMD EPYC).", "rev-vdW-DF2 single point of a molecule in our DFT code, with a search for lower electronic states (5 atoms): 18 s on 8 vCPUs (AMD EPYC).", "RPBE single point of a molecule in our DFT code, with a search for lower electronic states (5 atoms): 9 s on 8 vCPUs (AMD EPYC).", "rev-vdW-DF2 single points on 3 structures in our DFT code, with a search for lower electronic states (69 atoms): 1,380 s on 16 vCPUs (AMD EPYC).", "RPBE single points on 3 structures in our DFT code, with a search for lower electronic states (69 atoms): 1,989 s on 16 vCPUs (AMD EPYC).", "r²SCAN+rVV10 force constants by finite differences in our DFT code, 5 runs (64 to 69 atoms): 255 to 2,887 s each on 16 vCPUs (AMD EPYC, Intel Xeon).", "r²SCAN+rVV10 force constants by finite differences in our DFT code (5 atoms): 70 s on 8 vCPUs (AMD EPYC).", "a run of our DFT code that needed more memory (69 atoms): 749 s on 16 vCPUs (AMD EPYC).", "rev-vdW-DF2 single point in our DFT code, with a search for lower electronic states (69 atoms): 355 s on 32 vCPUs (AMD EPYC)."]}